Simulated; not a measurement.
{"series": "A molecule breaks one of a surface atom's bonds (the proton's relay: none; the surface: Si₀.₅Ge₀.₅(100)-(2×1), with one F on each dimer atom; the site: 2; the bond: to *Ge (a back bond); the atom's end groups: F₂; the atom's bonds to the solid: 2; the earlier steps: 1 × F₂)", "what_changes": "the etchant", "about": "These values are gathered from the members' own records, and the series may have further members that aren't given here. A pair of members is compared in the methods that have both. The methods disagree on it if two put it in opposite orders, each by more than any stated margin, and it's otherwise too close to tell if one is within that margin. Signs are counted likewise. A percentage is null where the mean size is within the margin. Agreement between methods doesn't show that they're right.", "quantities": [{"quantity": "the adsorption energy, in eV", "methods_and_checks": [{"for": ["F₂"], "about": "Plane-wave PAW DFT on slabs in the DFT code, with no zero-point terms. A learned potential proposed the structures, r²SCAN+rVV10 converged them, and any other method is a single point on those. Where 17 saddles from the same search were set against experiments, mostly for small molecules on silicon and metals, r²SCAN+rVV10's energy from the gas was off by 0.38 eV on average (70% of their mean size), and too low in 16. Against seven measured activation energies of eliminations from silanes, halodisilanes and germanes in the gas, r²SCAN+rVV10 with zero-point terms was off by 0.18 eV on average (8%), and missed our mark on the changes between like reactions (0.28 eV off, or about 100% of their mean size). On those molecules ωB97M-V (7%) and CCSD(T) (5%) met our marks. The highest step of one atom's removal didn't predict the measured activation energies of eight whole etches of Si and SiO₂, and missed our mark. Three of those, all by halogens or their atoms, had a stage for which no path to a stable product was found, and the other five were off by 0.8 eV on average (about 80%). RPBE has no dispersion term, so can put a state that dispersion binds, as it does a large adsorbed molecule, far too high. The methods' agreement is therefore also counted without it."}, {"for": ["HF"], "about": "Plane-wave PAW DFT on slabs in the DFT code, with no zero-point terms. A learned potential proposed the structures, r²SCAN+rVV10 converged them, and any other method is a single point on those. Where 17 saddles from the same search were set against experiments, mostly for small molecules on silicon and metals, r²SCAN+rVV10's energy from the gas was off by 0.38 eV on average (70% of their mean size), and too low in 16. Against seven measured activation energies of eliminations from silanes, halodisilanes and germanes in the gas, r²SCAN+rVV10 with zero-point terms was off by 0.18 eV on average (8%), and missed our mark on the changes between like reactions (0.28 eV off, or about 100% of their mean size). On those molecules ωB97M-V (7%) and CCSD(T) (5%) met our marks. The highest step of one atom's removal didn't predict the measured activation energies of eight whole etches of Si and SiO₂, and missed our mark. Three of those, all by halogens or their atoms, had a stage for which no path to a stable product was found, and the other five were off by 0.8 eV on average (about 80%). RPBE has no dispersion term, so can put a state that dispersion binds, as it does a large adsorbed molecule, far too high. The methods' agreement is therefore also counted without it. A value “on a cluster” is a hybrid's on the slab, corrected to the named method on a cluster that is cut from it, and so isn't independent of that hybrid's."}], "members": [{"member": "F₂", "note": "Its own record lists a doubt. A search for the etchant's first reaction there has a record of its own.", "r²SCAN+rVV10": -0.23, "HSE06-D3(BJ)": -0.03, "rev-vdW-DF2": -0.14, "RPBE": 0.2}, {"member": "HF", "note": "Its own record lists a doubt.", "r²SCAN+rVV10": -0.54, "CCSD(T) on a cluster": -0.46, "HSE06-D3(BJ)": -0.42, "rev-vdW-DF2": -0.44, "RPBE": -0.08, "ωB97M-V": -0.51}], "agreement": {"margin": 0.03, "all methods but RPBE and CCSD(T) on a cluster": {"on_each_member's_sign": {"agree": 1, "disagree": 0, "too_close_to_tell": 1}, "on_each_pair's_order": {"agree": 1, "disagree": 0}}, "all methods": {"on_each_member's_sign": {"agree": 1, "disagree": 1}, "on_each_pair's_order": {"agree": 1, "disagree": 0}}, "HSE06-D3(BJ) against r²SCAN+rVV10": {"on_each_member's_sign": {"agree": 1, "disagree": 0, "too_close_to_tell": 1}, "on_each_pair's_order": {"agree": 1, "disagree": 0}, "mean_difference": 0.16, "mean_absolute_difference_as_percent_of_the_mean_size": 41.6, "mean_absolute_difference_in_changes_between_members_as_percent_of_their_mean_size": 25.8}, "rev-vdW-DF2 against r²SCAN+rVV10": {"on_each_member's_sign": {"agree": 2, "disagree": 0}, "on_each_pair's_order": {"agree": 1, "disagree": 0}, "mean_difference": 0.095, "mean_absolute_difference_as_percent_of_the_mean_size": 24.7, "mean_absolute_difference_in_changes_between_members_as_percent_of_their_mean_size": 3.2}, "RPBE against r²SCAN+rVV10": {"on_each_member's_sign": {"agree": 1, "disagree": 1}, "on_each_pair's_order": {"agree": 1, "disagree": 0}, "mean_difference": 0.445, "mean_absolute_difference_as_percent_of_the_mean_size": 115.6, "mean_absolute_difference_in_changes_between_members_as_percent_of_their_mean_size": 9.7}}}, {"quantity": "the reaction energy, in eV", "methods_and_checks": [{"for": ["F₂"], "about": "Plane-wave PAW DFT on slabs in the DFT code, with no zero-point terms. A learned potential proposed the structures, r²SCAN+rVV10 converged them, and any other method is a single point on those. Where 17 saddles from the same search were set against experiments, mostly for small molecules on silicon and metals, r²SCAN+rVV10's energy from the gas was off by 0.38 eV on average (70% of their mean size), and too low in 16. Against seven measured activation energies of eliminations from silanes, halodisilanes and germanes in the gas, r²SCAN+rVV10 with zero-point terms was off by 0.18 eV on average (8%), and missed our mark on the changes between like reactions (0.28 eV off, or about 100% of their mean size). On those molecules ωB97M-V (7%) and CCSD(T) (5%) met our marks. The highest step of one atom's removal didn't predict the measured activation energies of eight whole etches of Si and SiO₂, and missed our mark. Three of those, all by halogens or their atoms, had a stage for which no path to a stable product was found, and the other five were off by 0.8 eV on average (about 80%). RPBE has no dispersion term, so can put a state that dispersion binds, as it does a large adsorbed molecule, far too high. The methods' agreement is therefore also counted without it."}, {"for": ["HF"], "about": "Plane-wave PAW DFT on slabs in the DFT code, with no zero-point terms. A learned potential proposed the structures, r²SCAN+rVV10 converged them, and any other method is a single point on those. Where 17 saddles from the same search were set against experiments, mostly for small molecules on silicon and metals, r²SCAN+rVV10's energy from the gas was off by 0.38 eV on average (70% of their mean size), and too low in 16. Against seven measured activation energies of eliminations from silanes, halodisilanes and germanes in the gas, r²SCAN+rVV10 with zero-point terms was off by 0.18 eV on average (8%), and missed our mark on the changes between like reactions (0.28 eV off, or about 100% of their mean size). On those molecules ωB97M-V (7%) and CCSD(T) (5%) met our marks. The highest step of one atom's removal didn't predict the measured activation energies of eight whole etches of Si and SiO₂, and missed our mark. Three of those, all by halogens or their atoms, had a stage for which no path to a stable product was found, and the other five were off by 0.8 eV on average (about 80%). RPBE has no dispersion term, so can put a state that dispersion binds, as it does a large adsorbed molecule, far too high. The methods' agreement is therefore also counted without it. A value “on a cluster” is a hybrid's on the slab, corrected to the named method on a cluster that is cut from it, and so isn't independent of that hybrid's."}], "members": [{"member": "F₂", "note": "Its own record lists a doubt. A search for the etchant's first reaction there has a record of its own. It's to the lowest product found. The first search's product gives -7.09 eV in r²SCAN+rVV10.", "r²SCAN+rVV10": -7.22, "HSE06-D3(BJ)": -6.87, "rev-vdW-DF2": -6.75, "RPBE": -6.08, "ωB97M-V": -7.27}, {"member": "HF", "note": "Its own record lists a doubt.", "r²SCAN+rVV10": -1.11, "CCSD(T) on a cluster": -1.06, "HSE06-D3(BJ)": -0.84, "rev-vdW-DF2": -0.85, "RPBE": -0.44, "ωB97M-V": -1.09}], "agreement": {"margin": 0.03, "all methods but RPBE and CCSD(T) on a cluster": {"on_each_member's_sign": {"agree": 2, "disagree": 0}, "on_each_pair's_order": {"agree": 1, "disagree": 0}}, "all methods": {"on_each_member's_sign": {"agree": 2, "disagree": 0}, "on_each_pair's_order": {"agree": 1, "disagree": 0}}, "HSE06-D3(BJ) against r²SCAN+rVV10": {"on_each_member's_sign": {"agree": 2, "disagree": 0}, "on_each_pair's_order": {"agree": 1, "disagree": 0}, "mean_difference": 0.31, "mean_absolute_difference_as_percent_of_the_mean_size": 7.4, "mean_absolute_difference_in_changes_between_members_as_percent_of_their_mean_size": 1.3}, "rev-vdW-DF2 against r²SCAN+rVV10": {"on_each_member's_sign": {"agree": 2, "disagree": 0}, "on_each_pair's_order": {"agree": 1, "disagree": 0}, "mean_difference": 0.365, "mean_absolute_difference_as_percent_of_the_mean_size": 8.8, "mean_absolute_difference_in_changes_between_members_as_percent_of_their_mean_size": 3.4}, "ωB97M-V against r²SCAN+rVV10": {"on_each_member's_sign": {"agree": 2, "disagree": 0}, "on_each_pair's_order": {"agree": 1, "disagree": 0}, "mean_difference": -0.015, "mean_absolute_difference_as_percent_of_the_mean_size": 0.8, "mean_absolute_difference_in_changes_between_members_as_percent_of_their_mean_size": 1.1}, "RPBE against r²SCAN+rVV10": {"on_each_member's_sign": {"agree": 2, "disagree": 0}, "on_each_pair's_order": {"agree": 1, "disagree": 0}, "mean_difference": 0.905, "mean_absolute_difference_as_percent_of_the_mean_size": 21.7, "mean_absolute_difference_in_changes_between_members_as_percent_of_their_mean_size": 7.7}}}]}